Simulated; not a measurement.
{"defect": "a vacancy of O", "passivant": "2 F", "place": "2.2 Å into the amorphous InGaZn₄O₇ from interface 1, amorphous InGaZn₄O₇ under amorphous Al₂O₃", "stack": "amorphous Al₂O₃ on amorphous InGaZn₄O₇", "series": ["the passivants of one O vacancy (at O123, a vacancy of O) in a stack of amorphous Al₂O₃ on amorphous InGaZn₄O₇, by the passivant", "2 F at the O vacancy of amorphous InGaZn₄O₇ in a stack of amorphous Al₂O₃ on amorphous InGaZn₄O₇, by its depth at interface 1, amorphous InGaZn₄O₇ under amorphous Al₂O₃"], "model": "The clean cell has 273 atoms and is 11.0 × 11.0 Å in the plane. It repeats 14 Å of amorphous InGaZn₄O₇ and 11 Å of amorphous Al₂O₃, with no vacuum. The periodic stack has 14 Å of amorphous InGaZn₄O₇ and 11 Å of amorphous Al₂O₃, with two abrupt interfaces and no hydrogen. Both glasses were melted and quenched together, with walls to keep their cations from mixing, on the learned potential NEP89, and then annealed on the learned potential PET-MAD, while a restraint kept the layers from polarising along the normal. This one was chosen from 10 that r²SCAN relaxed, by their energies, gaps, built-in fields and odd coordinations. r²SCAN aged it by keeping whichever of 490 local disturbances lowered it, and relaxed its atoms and its period at a fixed area. The disorder of so small a cell leaves a built-in field of about 0.6 V/nm in the amorphous Al₂O₃, in r²SCAN. It is one model of many possible local structures.", "method": "Plane-wave PAW DFT in our DFT code, with waves that fade out about a cutoff of 510 eV and end at 561, the one k-point (¼, ¼, ¼) and 0.01 eV of Gaussian smearing. The meta-GGA r²SCAN and the screened hybrid HSE06 each relaxed all the atoms, at a fixed lattice. The learned potential PET-MAD, which knows no charge, relaxed 68 starts of the bare defect and 64 with the passivant, and proposed their forms. Rough neutral single points, and then the relaxed states' orbitals, suggested which charges could be stable with the Fermi level between about 0.0 and 2.7 eV on HSE06's scale below. No charge past ±4 was tried, nor past ±2 in a cell that differs from the clean one only by an O atom or an added H. r²SCAN relaxed the likeliest forms, and any that were built by rule, with the charge +2, +1, 0, −1 or −2 when bare and +2, +1 or 0 with the passivant. In each charge that the bare defect or the passivated one held, it also relaxed any new form among the lowest two that another learned potential found from those forms and 32 or more distortions. For the bare and the passivated defect that search had two rounds, whose starts and forms are counted together, repeats included. The second had more and other distortions, and handed up to twice as many forms to r²SCAN. HSE06 relaxed the lowest of them, and further starts. Each charge's lowest state was then solved again with a free spin and a search for lower electronic states. A charge counts only if it stays at the defect, and its periodic images are removed by this study's own solution of Komsa and Pasquarello's model for layered dielectrics. The single points are only of the charges that HSE06 holds. So small a cell can't show a shallow level. A layer's band edges are calculated apart, in the same functional on a k-mesh, and lined up by the potential at its inner atoms. They are the bulk material's, and lack a thin layer's confinement, though a monolayer's are those of the lone sheet. A crystal's have r²SCAN's shift from spin–orbit coupling, which nothing else has, and a glass's lie in the tails of its bands. No energy has vibrations or temperature.", "known_errors": "Against 10 measured activation energies of H₂'s reaction with dangling bonds and of the H's loss, with zero-point terms, HSE06 was 0.35 eV off on average (16% of their size). That missed our marks, but beat predicting no change between like cases. The others' mean misses were: HISS 0.36 eV (17%), r²SCAN 0.39 eV (18%). At the Si and Ge of a channel, its barriers counted from H₂ in the gas were on average 0.33 eV too low (21%), and its energies to free an H atom 0.48 eV too high (18%). Some of the measured barriers count from H₂ dissolved in the oxide, which could move that first error by 0.1 eV (6%) either way. Those are all in Si, SiGe, SiC or SiO₂, and no other material's, passivant's or step's energy was checked. r²SCAN's anharmonic X–H stretches were on average 2.6% from 12 measured ones, some of them on free surfaces. That failed our check, as it did no better between like cases than predicting no change. Against 10 measured levels of dangling bonds at Si and SiC under SiO₂, HSE06 was 0.58 eV off on average (28% of the gap). That failed our check, as it did no better between like cases than predicting no change. On Si its +1/0 levels were on average 0.31 eV too low (28%), and its 0/−1 levels 0.13 eV too high (12%). On SiC those of a C adatom over a second-layer C, which may not be the measured centre, were 2.01 eV too high (62%). Against 46 measured levels of main-group defects in bulk crystals, placed in the middle of such stacks' channels, HSE06 gave a value for 43, and was 0.13 eV off on average (7% of the gap). That missed our marks, but beat predicting no change between like cases. Against 24 measured levels of transition metals placed likewise, HSE06 was 0.18 eV off on average (13% of the gap). That passed our check. Against 9 measured levels in insulators, which are less surely assigned, HSE06 gave a value for 7, and was 0.54 eV off on average (8% of the insulator's calculated gap), mostly too low. That missed our marks, but beat predicting no change between like cases. Against 36 measured valence offsets at insulators, HSE06 was 0.73 eV off on average (36% of their size), mostly too low. That missed our marks, but beat predicting no change between like cases. HSE06's isotropic hyperfine couplings were a median of 22% from 9 measured ones. That missed our marks, but beat predicting no change between like cases. A 4×4 k-mesh moved r²SCAN's formation energies of seven defects by up to 0.03 eV (about 1%) in a stack on Si that is 12 Å wide, and a Si vacancy's by 0.18 eV (about 5%) in one of 11 Å. The search for forms had one round unless the method says two, and it can miss a lower one, above all in a glass. After one round, a harder search put some charge over 0.1 eV lower in r²SCAN in 18 of 70 random defects, by 0.55 eV on average (19% of those formation energies) and up to 1.3. After two, a third round did so in 8 of 50 others, by 0.47 eV on average (23% of those formation energies) and up to 1.0. A state with fewer than two unpaired electrons had our DFT code's light search for lower electronic states, and its standard one lowered none of 180 such states. In 139 defects, VASP's r²SCAN levels on the same structures differed by 0.02 eV on average (0.8% of the first layer's HSE06 gap). In 73 cases drawn at random, a wider search from another seed found a passivated form over 0.1 eV lower in r²SCAN for 21, by up to 3.44 eV (74% of its binding energy). In 69 cases, VASP's r²SCAN binding energy on the same structures differed by 0.03 eV on average (0.5%).", "notes": ["The lone interstitial: In HSE06's charge −1 it brings the new bonds In18–F274 and Zn41–F274. Charge +1 is lower in part of the gap, with holes in a new bond between two of the stack's anions beside the F. At the valence edge only the ion is used, since such a glass can trap holes in that way by itself.", "In HSE06 the valence band of amorphous Al₂O₃ reaches into the gap of amorphous InGaZn₄O₇, to 0.21 eV, so a level or a Fermi level under that lies in that band.", "Bare: No vacancy was annealed. An ionic glass can close up around an ionised one, so charge +2 may reach lower forms, which would raise its levels. In two bulk cells of amorphous IGZO, anneals gained 0.5 to 0.9 eV, though much of that may have been the glass's own ageing.", "Bare: A level within about 1 eV of an edge of amorphous InGaZn₄O₇ may be that of a carrier which the glass traps by itself, beside the defect.", "With the passivant: Other charges were tried only in r²SCAN, which gave none that HSE06 took up. This cell can't show a shallow level."], "conventions": "Edges, levels and orbitals count from each functional's own valence edge of amorphous InGaZn₄O₇, where that layer comes nearest to the bare defect, though a lone interstitial inside that layer counts from the edge at its own place. A built-in field makes that edge vary with depth, which moves any energy that changes the charge. A binding energy is what it takes to remove the passivant, and a reaction energy is negative where passivation gives energy off. An energy at an edge or at mid-gap has the Fermi level there in amorphous InGaZn₄O₇, and each defect in its lowest held charge. Atoms keep their numbers in the clean stack, added ones follow those, and z runs across the layers. Each near atom is at its periodic image nearest the defect, so a bond may cross the cell's edge. An IAO charge is an atom's charge in our DFT code's intrinsic atomic orbitals.", "band_edges_eV": {"HSE06": {"amorphous InGaZn₄O₇": {"valence": 0.0, "conduction": 2.47}, "amorphous Al₂O₃": {"valence": 0.21, "conduction": 5.65}}, "HISS": {"amorphous InGaZn₄O₇": {"valence": 0.0, "conduction": 3.4}, "amorphous Al₂O₃": {"valence": 0.13, "conduction": 6.63}}, "TASK": {"amorphous InGaZn₄O₇": {"valence": 0.0, "conduction": 2.25}, "amorphous Al₂O₃": {"valence": 0.07, "conduction": 6.19}}, "r²SCAN": {"amorphous InGaZn₄O₇": {"valence": 0.0, "conduction": 1.32}, "amorphous Al₂O₃": {"valence": 0.15, "conduction": 4.53}}}, "binding_energy_eV": {"against 2 free F atoms": {"with both in charge 0": {"HSE06": 9.02, "HISS": 9.65, "r²SCAN": 9.49}, "at the valence edge": {"HSE06": 5.17, "HISS": 4.54, "r²SCAN": 7.53}, "at mid-gap": {"HSE06": 7.64, "HISS": 7.94, "r²SCAN": 8.85}, "at the conduction edge": {"HSE06": 9.02, "HISS": 9.65, "r²SCAN": 9.49}}, "against 2 separate atoms of interstitial F, as found at one place 7.0 Å into the amorphous InGaZn₄O₇": {"at the valence edge, with that as the fluoride ion": {"HSE06": 1.79, "r²SCAN": 1.71}, "at mid-gap, with that as the fluoride ion": {"HSE06": 1.79, "r²SCAN": 1.71}, "at the conduction edge, with that as the fluoride ion": {"HSE06": 0.7, "r²SCAN": 1.03}, "at mid-gap, with that in its lowest charge, which in HSE06 is +1": {"HSE06": 1.62, "r²SCAN": 1.71}}}, "reaction_energy_at_mid-gap_eV": {"exchanging atoms with F₂ molecules": {"HSE06": -6.09, "HISS": -6.64, "r²SCAN": -7.14}, "from 2 HF, giving off H₂": {"r²SCAN": -1.51}}, "effect on the gap of amorphous InGaZn₄O₇": {"bare, it has a deep level in the gap; with the passivant, it is neutral across the gap": ["HSE06", "HISS", "r²SCAN"]}, "lowest_held_charges_as_the_Fermi_level_rises_through_that_gap": {"bare": {"HSE06": ["+2", "0"], "HISS": ["+2", "0"], "TASK": ["+2", "0"], "r²SCAN": ["+2", "0"]}, "passivated": {"HSE06": ["0"], "HISS": ["0"], "r²SCAN": ["0"]}}, "charge_transition_levels_eV": {"bare": {"+2/+1, which are never the lowest together in HSE06": {"HSE06": 2.22, "HISS": 2.85, "TASK": 1.2, "r²SCAN": 1.25}, "+2/0": {"HSE06": 1.93, "HISS": 2.55, "TASK": 0.9, "r²SCAN": 0.98}, "+1/0, which are never the lowest together in HSE06": {"HSE06": 1.64, "HISS": 2.25, "TASK": 0.6, "r²SCAN": 0.71}}, "passivated": "No deep level was found."}, "agreement_of_the_functionals": {"spread_of_the_binding_energy_at_mid-gap": "1.21 eV, or 16% of HSE06's binding energy", "all_give_the_reaction_with_the_elements_one_sign": true, "all_give_one_effect_on_the_gap": true}, "bare_at_mid-gap_in_HSE06": [{"charge": "+2", "net_spin_moment_mu_B": 0, "atoms": [{"atom": "Zn52", "bonds_angstrom": {"O118": 1.864, "O215": 1.897, "O259": 1.928}, "bond_angles_degrees": [105.1, 111.8, 142.0], "iao_charge": 1.5, "iao_charge_in_the_clean_stack": 1.5}, {"atom": "Zn53", "bonds_angstrom": {"O143": 1.885, "O78": 1.934, "O119": 1.959}, "bond_angles_degrees": [110.8, 118.3, 120.1], "iao_charge": 1.49, "iao_charge_in_the_clean_stack": 1.5}, {"atom": "Zn61", "bonds_angstrom": {"O122": 1.891, "O239": 1.945, "O245": 1.966, "O116": 2.226}, "bond_angles_degrees": [79.3, 81.8, 107.5, 114.6, 120.6, 124.6], "iao_charge": 1.51, "iao_charge_in_the_clean_stack": 1.51}, {"atom": "Zn28", "bonds_angstrom": {"O122": 1.84, "O103": 1.868, "O219": 1.951}, "bond_angles_degrees": [92.6, 121.3, 145.1], "iao_charge": 1.44, "iao_charge_in_the_clean_stack": 1.46}], "distances_across_the_defect_angstrom": {"Zn61–Zn28": 3.15, "Zn53–Zn28": 3.77, "Zn52–Zn61": 3.88, "Zn52–Zn28": 4.11, "Zn53–Zn61": 4.29, "Zn52–Zn53": 4.45}, "new_bonds_angstrom": {"Zn61–O116": 2.23}, "largest_move_of_a_host_atom_angstrom": {"within 5 Å": 0.64, "beyond": 0.27}, "localised_orbitals": [{"eV": 3.22, "spin": "both", "filling": 0.0, "share_on_the_near_atoms": 0.36, "largest_shares": {"Zn53": 0.08, "Zn52": 0.05, "Zn61": 0.04, "Zn28": 0.04}}], "included_correction_for_periodic_images_eV": 0.26}], "passivated_in_HSE06": [{"charge": "0", "net_spin_moment_mu_B": 0, "atoms": [{"atom": "F274", "bonds_angstrom": {"Zn52": 1.921, "Zn61": 1.984}, "bond_angles_degrees": [118.6], "iao_charge": -0.78}, {"atom": "F275", "bonds_angstrom": {"Zn53": 1.894, "Zn28": 1.946}, "bond_angles_degrees": [126.1], "iao_charge": -0.79}, {"atom": "Zn52", "bonds_angstrom": {"F274": 1.921, "O118": 1.931, "O259": 1.952, "O215": 1.976}, "bond_angles_degrees": [94.9, 98.6, 101.9, 105.7, 115.8, 131.4], "iao_charge": 1.53, "iao_charge_in_the_clean_stack": 1.5}, {"atom": "Zn53", "bonds_angstrom": {"F275": 1.894, "O143": 1.94, "O78": 1.983, "O119": 2.16}, "bond_angles_degrees": [79.2, 102.4, 105.8, 108.5, 113.3, 138.9], "iao_charge": 1.53, "iao_charge_in_the_clean_stack": 1.5}, {"atom": "Zn61", "bonds_angstrom": {"O122": 1.96, "F274": 1.984, "O245": 1.993, "O239": 1.999}, "bond_angles_degrees": [84.6, 101.9, 108.6, 114.6, 116.7, 122.7], "iao_charge": 1.53, "iao_charge_in_the_clean_stack": 1.51}, {"atom": "Zn28", "bonds_angstrom": {"O122": 1.881, "F275": 1.946, "O103": 1.947, "O219": 2.024}, "bond_angles_degrees": [83.2, 88.2, 95.7, 116.5, 116.7, 144.4], "iao_charge": 1.48, "iao_charge_in_the_clean_stack": 1.46}], "distances_across_the_defect_angstrom": {"Zn61–Zn28": 3.05, "Zn52–Zn61": 3.36, "Zn53–Zn28": 3.42, "Zn52–Zn28": 3.75, "Zn52–Zn53": 3.8, "Zn53–Zn61": 3.85}, "new_bonds_angstrom": {"Zn28–F275": 1.95, "Zn52–F274": 1.92, "Zn53–F275": 1.89, "Zn61–F274": 1.98}, "largest_move_of_a_host_atom_angstrom": {"within 5 Å": 0.3, "beyond": 0.21}, "included_correction_for_periodic_images_eV": 0.0, "near_atoms_angstrom": {"F274": [-0.04, 0.08, 1.13], "F275": [0.06, -0.32, -1.3], "Zn53": [-1.63, -0.91, -0.69], "Zn52": [1.7, -0.73, 1.16], "Zn28": [0.58, 1.53, -1.62], "Zn61": [-0.17, 2.06, 1.29], "O259": [1.69, -2.06, -0.28], "O122": [-0.19, 2.83, -0.51], "O143": [-1.29, -2.78, -0.29], "O219": [2.57, 1.22, -1.4], "O78": [-3.22, -0.18, 0.25], "O245": [-1.94, 1.68, 2.13], "O119": [-1.98, -0.82, -2.82], "O215": [1.29, -1.94, 2.67], "Zn34": [-0.63, -2.66, 2.37], "O255": [-2.21, -1.48, 2.51], "O118": [3.12, 0.35, 1.88], "O103": [0.76, 0.92, -3.46], "Al146": [-2.87, 0.18, 2.33], "O239": [1.46, 2.48, 2.36], "Zn64": [2.32, -0.29, -2.93], "Zn51": [-0.28, -0.76, -3.74], "O112": [1.26, -1.88, -3.57]}}], "higher_forms_with_the_passivant": {"charge 0": {"r²SCAN": [{"eV_higher": 0.6, "net_spin_moment_mu_B": 0, "new_bonds_angstrom": {"Zn28–F274": 1.99, "Zn34–F275": 2.03, "Zn52–F274": 1.96, "Zn52–F275": 2.14, "Zn53–F275": 1.98, "Zn61–F274": 1.99}}, {"eV_higher": 0.8, "net_spin_moment_mu_B": 0, "new_bonds_angstrom": {"Ga2–F275": 2.16, "In15–F275": 2.09, "Zn28–F274": 2.16, "Zn31–F275": 2.09, "Zn34–O143": 1.95, "Zn52–F274": 2.06, "Zn53–F274": 2.17, "Zn53–F275": 2.02, "Zn61–F274": 2.12}, "broken_bonds_angstrom": {"In15–O143": 3.46}}]}}, "charges_tried_and_not_held_with_the_passivant": {"r²SCAN": {"+2": "a hole lay in the stack's own filled states, wholly or in part", "+1": "a hole lay in the stack's own filled states, wholly or in part"}}, "run_times": ["r²SCAN relaxation in our DFT code, 56 runs (272 to 274 atoms): 41 to 874 s each on 16 vCPUs (AMD EPYC, Intel Xeon).", "search of the defect's forms with the learned potential PET-MAD, 6 runs (272 to 274 atoms): 194 to 466 s each on 16 vCPUs (AMD EPYC, Intel Xeon).", "r²SCAN single point with a search for lower states in our DFT code, 6 runs (272 to 274 atoms): 125 to 613 s each on 16 vCPUs (AMD EPYC, Intel Xeon).", "r²SCAN rough single points on the proposed forms in our DFT code, 14 runs (272 to 274 atoms): 26 to 325 s each on 16 vCPUs (AMD EPYC, Intel Xeon).", "relaxations with a learned potential, and not DFT, 10 runs (272 to 274 atoms): 8 to 17 s each on one shared H100.", "HSE06 relaxation in our DFT code, 5 runs (272 to 274 atoms): 312 to 569 s each on 16 vCPUs (AMD EPYC, Intel Xeon).", "HSE06 single point with a search for lower states in our DFT code, 2 runs (273 to 274 atoms): 607 to 1,533 s each on 32 vCPUs (AMD EPYC, AMD EPYC 9755).", "HSE06 relaxation in our DFT code, 2 runs (272 to 274 atoms): 412 to 873 s each on 32 vCPUs (AMD EPYC).", "HSE06 single point with a search for lower states in our DFT code, 2 runs (272 to 274 atoms): 39 to 41 s each on one H100.", "HSE06 single point with a search for lower states in our DFT code, 4 runs (272 to 274 atoms): 37 to 44 s each on one H200.", "HISS single point with a search for lower states in our DFT code, 3 runs (272 atoms): 49 to 58 s each on one H200.", "HISS single point with a search for lower states in our DFT code, 2 runs (273 to 274 atoms): 625 to 2,445 s each on 32 vCPUs (AMD EPYC, Intel Xeon).", "TASK single point with a search for lower states in our DFT code, 4 runs (272 to 273 atoms): 135 to 276 s each on 16 vCPUs (AMD EPYC).", "HSE06 relaxation in our DFT code (274 atoms): 38 s on one H100."]}